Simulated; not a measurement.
{"formula": "K2BiNpO6", "space_group": "Fm-3m", "property": "lattice thermal conductivity", "of": {"temperature_K": 300}, "method": {"name": "harmonic phonons by finite displacements in r²SCAN", "program": "Our DFT code for the forces and phonopy 4.13 for the interpolation, with our own scripts for the force constants and sums", "known_error": "In our tests of r²SCAN, 11 of 136 crystals with a measured structure had an imaginary mode, and in 7 crystals whose lowest mode was at 20i to 73i cm⁻¹, VASP's lay within 9 cm⁻¹ of it."}, "notes": ["The vibrations are calculated without spin–orbit coupling, which can shift them with such heavy atoms.", "We haven't tested the vibrations of any compound of Np, Pu, Am or Cm against measurement.", "The remaining notes are on the crystal's structure and ground state.", "Where empty 5f levels set the gap, that in r²SCAN can be far narrower than a hybrid functional's, and we haven't tested it against measurement.", "With spin–orbit coupling a gap in r²SCAN is usually too narrow, so it needn't be nearer the real one than the gap without."], "caution": "Some of these results are doubtful; see the notes after them.", "structure": {"cell": {"a": 8.655}, "sites": [["K", "8c", 0.25, 0.25, 0.25], ["Bi", "4a", 0, 0, 0], ["Np", "4b", 0.5, 0.5, 0.5], ["O", "24e", 0.2669, 0, 0]], "relaxed_in": "r²SCAN", "starting_structure": "a calculated one from the Alexandria database"}, "values": {"conductivity_W_per_m_K": null}, "ground_state": {"method": "r²SCAN", "program": "our DFT code", "energy_above_hull_meV_per_atom": 36, "magnetic_order": "none"}, "notes_on_the_results": {"notes": ["No conductivity was calculated, since the Boltzmann equation needs every phonon to be real.", "There are imaginary modes at 3 of the 3 wavevectors that were calculated. The lowest calculated mode is 109i cm⁻¹ at L. It has 61% of its kinetic energy on Bi and 39% on O, and moves the atoms mostly across the wavevector. O moves furthest. So the crystal would distort at 0 K, unless zero-point motion prevents it. Heat can make such a structure stable, which harmonic phonons can't show."]}, "run_times": {"this_property": ["Our DFT code, r²SCAN single point (10 atoms, 8×8×8 k-mesh): 18 s on 4 vCPUs (Intel Xeon).", "Our DFT code, r²SCAN single point, 12 runs: from 23 s (10 atoms, 8×8×8 k-mesh) to 1.7 min (20 atoms, 256 k-points) on 16 vCPUs, summing to 13 min.", "Our DFT code, r²SCAN DFPT permittivity and Born charges with their ground state (10 atoms, 6×6×6 k-mesh, 6×6×6 k-mesh for the field's response in a reduced basis, 10×10×10 k-mesh for the sum of the electric susceptibility): 82 s on 16 vCPUs (Intel Xeon).", "phonopy, phonon spectrum and thermal properties from given force constants (10 atoms): 2 s on 4 vCPUs (Intel Xeon).", "phonopy, phonon density of states from given force constants (10 atoms): 3 s on 4 vCPUs (Intel Xeon).", "Together these used 3.8 vCPU-hours."]}}